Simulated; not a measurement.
{"formula": "Np2ZrS6", "space_group": "C2/m", "property": "orbital make-up of the electronic states", "method": {"name": "r²SCAN+rVV10, with Löwdin's projections of the states", "program": "our DFT code", "known_error": "In our tests on 61 crystals, our DFT code and VASP agreed within 0.05 eV on a centre and 1 point on a share nine times in ten, but another choice of orbitals often changes a share by 10 to 60% of itself, and typically moves a centre by 0.1 eV, or by 0.3 for an early metal's d and 0.7 for a metal's p."}, "notes": ["Our DFT code projects the states on free atoms' orbitals, made orthogonal by Löwdin's method, and our own script averages over energy, so counts and shares are approximate.", "A shell's centre is the mean energy of the middle 80% of its filled states, over all its element's atoms, and its marks are the means around their 10% and 90% points. Its count includes its share of the bonds, so a formally empty shell has one too.", "In reality the 5f states of Np are much changed by spin–orbit coupling and by correlation, which are left out, so their figures are only a rough guide.", "The shares of the highest filled and the lowest empty state are means over any states that are degenerate with them. Those within 0.3 eV can differ, since a flatter band nearby can outweigh that state.", "The rest of the states lies in shells that aren't named, such as most elements' outer s, or in no orbital, as between the atoms. Most metals' empty p shells aren't projected on, so their neighbours' counts and shares take in part of that weight.", "The d shell of Np is wide enough to take in part of the neighbours' states, so its weight in the filled states can be too high.", "The remaining notes are on the crystal's structure and ground state.", "A partly filled 5f shell has several states in r²SCAN, and a calculation can end in one that is up to 0.1 eV per atom above the lowest, with another gap and another ranking of the magnetic orders.", "The ground state's moments on neptunium are the spins alone, without the orbital moments that spin–orbit coupling brings. The real moments on neptunium, and their order, may be quite different, or they may vanish.", "r²SCAN puts the filled 5f levels of neptunium too high and the empty ones too low, so the real gap may be much wider than r²SCAN's.", "r²SCAN+rVV10 can choose the wrong magnetic order, or give one to a crystal that really has none."], "caution": "The crystal's structure or ground state is in some doubt; see the notes after the results.", "values": {"filled_shells": {"Np 6d": {"electrons_per_atom": 2.3, "centre_eV": null, "lower_mark_eV": null, "upper_mark_eV": -1.4}, "Np 5f": {"electrons_per_atom": 3.9, "centre_eV": -0.75, "lower_mark_eV": -2.1, "upper_mark_eV": -0.2}, "Zr 4d": {"electrons_per_atom": 2.5, "centre_eV": null, "lower_mark_eV": null, "upper_mark_eV": -1.3}, "S 3p": {"electrons_per_atom": 4.5, "centre_eV": -2.24, "lower_mark_eV": -3.8, "upper_mark_eV": -0.7}}, "shares_within_0.3_eV_of_the_valence_band_top_percent": {"Np 5f": 62, "S 3p": 33, "Np 6d": 2, "Zr 4d": 1, "the rest": 2}, "shares_within_0.3_eV_of_the_conduction_band_bottom_percent": {"Np 5f": 83, "S 3p": 6, "Zr 4d": 6, "Np 6d": 4, "the rest": 2}, "shares_of_the_highest_filled_state_percent": {"S 3p": 74, "Np 5f": 23, "Np 6d": 1, "the rest": 2}, "shares_of_the_lowest_empty_state_percent": {"Np 5f": 88, "Zr 4d": 6, "S 3p": 3, "Np 6d": 1, "the rest": 2}}, "structure": {"cell": {"a": 15.441, "b": 3.957, "c": 7.005, "beta": 90.8}, "sites": [["Np", "4i", 0.3108, 0, 0.7289], ["Zr", "2a", 0, 0, 0], ["S", "4i", 0.1653, 0, -0.0023], ["S", "4i", 0.1616, 0, 0.5177], ["S", "4i", 0.4867, 0, 0.7603]], "relaxed_in": "r²SCAN+rVV10", "starting_structure": "a calculated one from the Alexandria database"}, "ground_state": {"method": "r²SCAN+rVV10", "program": "our DFT code", "energy_above_hull_meV_per_atom": 88, "magnetic_order": "antiferromagnetic", "kind_of_order_is_decided_in_this_method": false}, "notes_on_the_results": {"notes": ["Part of Np 6d lies far down, among the s bands, which pull its lower mark down to −12.0 eV, and can pull its centre too, which comes out at −4.33 eV, so neither is given as a value.", "Part of Zr 4d lies far down, among the s bands, which pull its lower mark down to −9.6 eV, and can pull its centre too, which comes out at −3.25 eV, so neither is given as a value.", "Energies are from the valence-band top, and states are counted down to −12 eV, or −17 for Np 6d, Zr 4d and S 3p. A shell may have gaps between its marks, so its centre is a mean and needn't be a level. Weight in a distant band can pull a mark far out, and the centre too.", "The remaining notes are on the crystal's structure and ground state.", "The crystal's relaxation moved far from the starting structure.", "The crystal's strongest bonds, judged by their lengths, formed layers before its relaxation, and now form a three-dimensional network.", "The magnetic order is undecided, since the lowest states are too close to rank with confidence.", "The gap depends on the order: in r²SCAN+rVV10 and on the same k-points, another state, with a net moment of 6.0 μB per formula unit, has a gap that is 0.16 eV narrower."]}, "run_times": {"this_property": ["Our DFT code, r²SCAN+rVV10 single point with density of states (18 atoms, 192 k-points, 900-point k-mesh for the density of states, spin-polarised): 3.7 min on 16 vCPUs (Intel Xeon)."]}}